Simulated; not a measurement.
{"formula": "Ba2NbO4", "space_group": "P2_1/c", "property": "relaxed structure and formation energy", "method": {"name": "r²SCAN", "program": "dft", "known_error": "On oxides and halides in our tests, it missed measured formation enthalpies by 0.07 eV per atom and volumes by 1% on average. Its competing phases and elements may have used any of our builds. Put on one zero, their energies agreed within 0.13 meV per atom in nine of ten, but about one magnetic run in fifty ended in another state."}, "notes": ["The hull is built from a list of measured and predicted phases of these elements, in the same method. Most of those were relaxed by a learned potential and then loosely by DFT, which in a few left the potential's cell as it was.", "In our tests the cohesive energies of 22 transition metals missed by 0.4 eV per atom on average, and a compound carries its elements' errors in proportion.", "A label such as Ba1 counts that element's sites, in the structure's order.", "The formation energy is relative to bcc Ba, bcc Nb and O₂ molecules.", "r²SCAN can choose the wrong magnetic order, or give one to a crystal that really has none."], "caution": "Some of these results are doubtful; see the notes after them.", "structure": {"cell": {"a": 6.056, "b": 7.525, "c": 12.807, "beta": 117.18}, "sites": [["Ba", "4e", 0.0148, 0.0159, 0.2736], ["Ba", "4e", 0.3352, 0.1784, 0.0865], ["Nb", "4e", 0.3265, 0.6969, 0.0742], ["O", "4e", 0.1093, 0.6723, 0.6103], ["O", "4e", 0.191, 0.7379, 0.4083], ["O", "4e", 0.3579, 0.2088, 0.8818], ["O", "4e", 0.4086, 0.5057, 0.184]], "relaxed_in": "r²SCAN", "before_relaxation": {"source": "a guess, made by putting other elements into another crystal's structure, and relaxing or resizing it with learned potentials", "space_group": "P2_1/c", "cell": {"a": 6.294, "b": 7.734, "c": 12.226, "beta": 117.95}, "sites": [["Ba", "4e", 0.0071, 0.0123, 0.27], ["Ba", "4e", 0.3264, 0.2045, 0.0886], ["Nb", "4e", 0.3378, 0.7142, 0.0768], ["O", "4e", 0.1283, 0.6412, 0.6039], ["O", "4e", 0.2378, 0.7453, 0.4035], ["O", "4e", 0.3352, 0.2254, 0.8706], ["O", "4e", 0.3986, 0.532, 0.1922]]}}, "values": {"formation_energy_eV_per_atom": -2.936, "energy_above_hull_meV_per_atom": 91, "cohesive_energy_eV_per_atom": 6.06, "band_gap_eV": 0.87, "gap_is_direct": false, "least_direct_gap_eV": 0.89, "density_g_per_cm3": 5.52, "volume_Å3_per_atom": 18.54, "magnetic_order": "antiferromagnetic", "kind_of_order_is_decided_in_this_method": false, "net_moment_μB_per_formula_unit": 0.0, "dimensions_of_bonding": 3, "is_polar": false, "nearest_neighbours_Å": {"Nb–O": 1.86, "Ba–O": 2.61}, "neighbours": {"Ba1": "8 O at 2.61 to 3.28 Å [distorted BaO₈ hexagonal bipyramid]", "Ba2": "8 O at 2.70 to 3.38 Å [2 more O at 3.74 to 3.82 Å]", "Nb": "4 O at 1.86 to 1.96 Å [NbO₄, with angles of 96 to 146°]", "O1": "1 Nb at 1.86 Å and 4 Ba (1 at 2.72, 1 at 2.79 and 2 at 3.05 Å)", "O2, O3 and O4": "1 Nb at 1.87 to 1.96 Å and 4 Ba (3 at 2.61 to 2.93 and 1 at 3.25 to 3.38 Å)"}, "shortest_distances_of_other_pairs_Å": {"Ba–Nb": 3.63, "Ba–Ba": 3.8}, "lowest_mixture_of_other_formulas": [{"formula": "Ba6Nb2O11", "space_group": "P1", "share_of_atoms": 0.603, "formation_energy_eV_per_atom": -3.081, "structure_is_by_analogy": true}, {"formula": "Ba3Nb2O7", "space_group": "I4/mmm", "share_of_atoms": 0.381, "formation_energy_eV_per_atom": -3.067, "structure_is_from": "OQMD"}, {"formula": "Nb", "share_of_atoms": 0.016}], "energy_above_that_mixture_meV_per_atom": 91}, "notes_on_the_results": {"notes": ["A learned potential took the first steps in at least one of the crystal's relaxations, and DFT finished the one that gave this structure. No distortion of lower symmetry was looked for, except any that an order of spins or orbitals brings, so the crystal may be unstable against one.", "Its moments are too faint for the states to be ranked, so the kind of order isn't decided.", "Through its 8 O, Ba1 shares faces with 4 Ba, edges with 4 Ba and 2 Nb, and corners with 4 Ba and 4 Nb. Through its 8 O, Ba2 shares faces with 2 Ba, edges with 6 Ba and 3 Nb, and corners with 6 Ba and 2 Nb. Through its 4 O, Nb shares edges with 5 Ba, and corners with 6 Ba.", "Another structure of this formula, one from Alexandria in space group I4/mmm, lies 86 meV per atom below the crystal. That structure has a formation energy of −3.021 eV per atom and 16.1 Å³ per atom, and is listed with 7 atoms in its primitive cell. On its own mesh of k-points, that structure's gap is zero in r²SCAN (a full calculation may find another magnetic order, and a gap that differs by about 1 eV).", "The band gap is indirect, from a point near k = (0.33, 0.03, −0.42) to the zone-boundary point k = (0.5, 0, 0). At their nearest, the two edges' k-points lie 0.29 Å⁻¹ apart. The least direct gap lies at the zone-boundary point k = (0.5, 0, 0). Here k is in the reciprocal axes of the conventional cell.", "Where a spin is spread over several atoms, as here, the gap in r²SCAN was typically about half of HSE06's in our tests."]}, "run_times": {"relaxation_and_ground_state": ["The learned potential PET-MAD, first guess at the structure, which DFT may not use (28 atoms): 15 s on 4 vCPUs (Intel Xeon).", "r²SCAN single point (28 atoms, 16 k-points, spin-polarised): 38 s on 4 vCPUs (AMD EPYC).", "r²SCAN single point, 10 runs: from 7 s (28 atoms, 36 k-points, light settings) to 26 s (56 atoms, 24 k-points, spin-polarised, light settings) on 16 vCPUs (AMD EPYC), summing to 2.7 min.", "r²SCAN relaxation, 5 runs (28 atoms): from 18 s (36 k-points, spin-polarised, 2 steps) to 1.9 min (80 k-points, spin-polarised, 11 steps) on 16 vCPUs (AMD EPYC), summing to 5.1 min.", "r²SCAN relaxation, 3 runs (spin-polarised): from 65 s (28 atoms, 36 k-points, 8 steps) to 3.5 min (56 atoms, 24 k-points, 12 steps) on 16 vCPUs (AMD EPYC), summing to 6.9 min.", "r²SCAN single point, 8 runs (spin-polarised): from 11 s (28 atoms, 36 k-points, light settings) to 46 s (28 atoms, 72 k-points) on 16 vCPUs (AMD EPYC), summing to 3.0 min.", "r²SCAN single point with band energies, 2 runs (28 atoms, 72 k-points, spin-polarised): 72 s (bands at 34 k-points) and 2.1 min (bands at 91 k-points) on 16 vCPUs (AMD EPYC).", "Together these used 5.7 vCPU-hours."]}}